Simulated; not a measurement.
{"molecule": "V(OMe)2", "what": "How dimethoxovanadium ionises, takes up an electron and breaks into ions, in the gas", "formula": "C2H6O2V", "ligands": {"OMe": "methoxo"}, "about": "Each species is calculated as one molecule in vacuum, in its lowest form found. Molecules are chosen to fill series, and some have never been made.", "series": ["The ions of M(OMe)2, in the gas", "The ions of VX2, in the gas", "The ions of V(OMe)ₙ, in the gas", "Ions by the loss of OMe from M(OMe)2, in the gas", "Ions by the loss of X from VX2, in the gas", "Ions by the loss of OMe from V(OMe)ₙ, in the gas"], "method": {"program": "PySCF 2.15.1, with density fitting. Our own code converges most of its orbitals, by direct minimisation, moves the atoms, and does some of its sums in a faster order.", "structures": "Relaxed in ωB97X-D3(BJ) and def2-TZVP (def2-SVP on C and H past 12 atoms), with core potentials beyond Kr, and with diffuse s and p functions for an anion. Differences of its forces gave the harmonic vibrations. Hirshfeld's charges and spins rest on spherical, spin-restricted Hartree–Fock atoms in their ground configurations, with fractional fillings.", "search": "A neutral's shapes, conformers and spins were searched with the learned potential OrbMol-v2, and then with DFT. Each ion was relaxed in its likely spins, first in def2-SVP, from the neutral's structure, from forms that the potential proposed and, with up to 8 atoms, from stretched and bent ones. It's the lowest form that any start reached, even if its bonds changed. Other isomers weren't searched for, and may lie lower.", "energies": "Differences of single points on those structures, with all electrons and scalar relativity (X2C), in x2c-TZVPPall with diffuse s, p and d functions (on H, x2c-TZVPall with a diffuse s). Each electronic state is the lowest found in ωB97X-D3(BJ), and the other methods start from it. Open shells are unrestricted, and so is a singlet where that was found to lower it. The main method is ωB97M-V, whose VV10 term is added after convergence, and B2GP-PLYP is a double hybrid. Each species has the spin that is lowest in ωB97M-V, unless all three other functionals put another lower. PBE0, and r²SCAN more so, tend to spread a hole or an extra electron too widely, which makes such ions too stable. An anion counts only if it holds its electron, in ωB97M-V and at its own structure, since the energy of one that doesn't depends on the basis.", "CCSD(T)": "On BHandHLYP's determinant of the same state, in x2c-QZVPPall with diffuse s to f functions (on H, x2c-TZVPPall with diffuse s and p). The empty orbitals are cut to the natural ones with fillings over about 10⁻⁴, and MP2 adds the rest. The valence is correlated, with the outer core of groups 1 to 12 and the filled d shell of groups 13 and 14. It isn't extrapolated to a complete basis.", "shared_terms": "Every method's value includes the same spin–orbit shift, from two-component X2C with Boettger's screening, in a split-valence basis, with 30% exact and 70% non-collinear Slater exchange, whose spin part is scaled where a transition metal's spin would otherwise change. In tests that scaling itself lowered a state by up to 0.14 eV (2% of an ionisation energy), and which states had it isn't recorded. The shift can also miss much of a degenerate level's lowering, which matters most in small radicals of heavy metals. Adiabatic values and thresholds are for 0 K, with the same unscaled zero-point energies. Vertical ones have none. An affinity is positive where the anion lies below the neutral.", "neutrals_whose_search_was_refined_in_PBE0-D3(BJ)_in_dft": ["OCH3"]}, "checks_against_measurements": ["On 24 measured vertical ionisation energies of transition metals' compounds (d⁰ and d¹⁰ halides and oxides, metallocenes and two carbonyls), ωB97M-V is off by a mean of 0.22 eV (2.3%), which passes the limit of 5% that was set beforehand, as do its trends. It had no case like this one, so this counts as unchecked.", "On 23 measured adiabatic ionisation energies of transition metals' compounds (small oxides, carbonyls, Cp compounds and three monofluorides), ωB97M-V is off by a mean of 0.22 eV (2.9%), which passes the limit of 5% that was set beforehand, as do its trends. It had no case like this one, so this counts as unchecked.", "On 36 measured adiabatic electron affinities of transition metals' compounds (mostly oxides and carbonyls, with only two halides), ωB97M-V is off by a mean of 0.20 eV (9.8%), which passes the limit of 12% that was set beforehand, as do its trends. It had no case like this one, so this counts as unchecked.", "On 14 measured vertical detachment energies (two thirds of them of metal halides' closed-shell anions), ωB97M-V is off by a mean of 0.13 eV (2.7%), but that is too few to judge. It gave no value for 1 more. Its mean signed error is -2.0%, and its largest is 0.22 eV. Its differences between related molecules are 17% off, and 5 of the 5 that are clearly not zero have the right sign. The other methods' mean errors are PBE0-D3(BJ) 11.1% on 14, r²SCAN-D4 15.0% on 14, B2GP-PLYP-D3(BJ) 5.4% on 14, CCSD(T) 1.2% on 14.", "On 16 measured thresholds of dissociative ionisation (of halomethanes, three hydrides and three carbonyls), ωB97M-V is off by a mean of 0.25 eV (2.1%), which passes the limit of 3% that was set beforehand, as do its trends. It had no case like this one, so this counts as unchecked.", "Vertical affinities and the other thresholds have no check of their own."], "check_of_the_search": "120 of these molecules, of up to 25 atoms, were drawn at random and calculated again from other starts, with twice the search. Of 63 main-group ones, 59 kept their ionisation energies and adiabatic affinity within 0.05 eV (about 0.5% of an ionisation energy), and in 1 a value changed by over 0.2 eV or only one search found the ion. Of 57 with a transition metal, 54 kept their ionisation energies and adiabatic affinity within 0.05 eV (about 0.5% of an ionisation energy), and in none a value changed by over 0.2 eV or only one search found the ion.", "check_in_a_second_code": "Psi4 1.11 repeated ωB97M-V's single points for 56 small molecules drawn at random, from its own first guess and with no search for the electronic state. Of 99 adiabatic ionisation energies and affinities, 88 agree within 0.02 eV (about 0.2% of an ionisation energy, or 1% of an affinity), and 9 differ by over 0.1 eV. In 8 of those Psi4's total energies are the higher, as they would be if it stopped in a higher state. The median difference is 0.3 meV. ", "doubts": ["Some of these results are doubtful; see the notes after them."], "ionisation": {"vertical_ionisation_energy": {"eV": {"ωB97M-V": 7.27, "PBE0-D3(BJ)": 7.25, "r²SCAN-D4": 7.26, "B2GP-PLYP-D3(BJ)": 7.17, "CCSD(T)": 7.3}, "agreement": "They agree on its sign, and span 0.13 eV (2% of ωB97M-V's).", "of_which_eV": {"spin–orbit": 0.0}}, "adiabatic_ionisation_energy": {"eV": {"ωB97M-V": 7.09, "PBE0-D3(BJ)": 7.11, "r²SCAN-D4": 7.17, "B2GP-PLYP-D3(BJ)": 7.01, "CCSD(T)": 7.13}, "agreement": "They agree on its sign, and span 0.16 eV (2% of ωB97M-V's).", "of_which_eV": {"zero-point": 0.03, "spin–orbit": 0.0}}, "the_ion's_relaxation_from_the_neutral's_structure_in_ωB97M-V_eV": -0.2, "the_orbital_that_is_emptied_in_ωB97M-V": {"percent_on": {"V 3d": 54, "V 4s": 42}, "rms_radius_Å": 1.4, "without_that_electron_it_is_a": "triplet"}}, "attachment": {"vertical_electron_affinity": {"eV": {"ωB97M-V": 0.3, "PBE0-D3(BJ)": 0.12, "r²SCAN-D4": 0.1, "B2GP-PLYP-D3(BJ)": 0.05, "CCSD(T)": 0.25}, "agreement": "They leave its sign open, as one is within 0.05 eV of zero, and span 0.25 eV (83% of ωB97M-V's).", "of_which_eV": {"spin–orbit": 0.0}}, "adiabatic_electron_affinity": {"eV": {"ωB97M-V": 0.37, "PBE0-D3(BJ)": 0.16, "r²SCAN-D4": 0.13, "B2GP-PLYP-D3(BJ)": 0.09, "CCSD(T)": 0.28}, "agreement": "They agree on its sign, and span 0.28 eV (76% of ωB97M-V's).", "of_which_eV": {"zero-point": 0.04, "spin–orbit": 0.0}}, "anion's_vertical_detachment_energy": {"eV": {"ωB97M-V": 0.36, "PBE0-D3(BJ)": 0.15, "r²SCAN-D4": 0.13, "B2GP-PLYP-D3(BJ)": 0.1, "CCSD(T)": 0.3}, "agreement": "They agree on its sign, and span 0.26 eV (72% of ωB97M-V's).", "of_which_eV": {"spin–orbit": 0.0}}, "the_ion's_relaxation_from_the_neutral's_structure_in_ωB97M-V_eV": -0.02, "the_extra_electron's_orbital_in_the_relaxed_anion_in_ωB97M-V": {"percent_on": {"V 4s": 59, "V 3d": 26, "beyond the free atoms' filled and partly filled shells": 13}, "rms_radius_Å": 2.7, "without_that_electron_it_is_a": "quartet"}}, "breaking": {"a_threshold_is": "The least energy that an electron has to bring, for two parts at rest in their lowest forms. An ion can appear later than that, since no barrier or rate of breaking is calculated, and attachment happens only at the molecule's resonances, which aren't calculated either. A negative threshold means that the step gives out energy. To break a bond into neutrals or an ion pair, an electron usually has to excite the molecule first, which can take several eV more than the energy given. Only the breaks that are listed were calculated, and another, such as one within a ligand or the loss of H2 or HX, may need less.", "breaks": [{"parts": [{"species": "V(OMe)", "name": "methoxovanadium", "spins": {"V(OMe)": "quintet", "V(OMe)⁺": "quartet", "V(OMe)⁻": "quartet"}, "in_ωB97M-V_eV": {"adiabatic ionisation energy": 6.41, "adiabatic electron affinity": 0.75}}, {"species": "OCH3", "name": "methoxy radical", "spins": {"OCH3": "doublet", "OCH3⁺": "singlet", "OCH3⁻": "singlet"}, "in_ωB97M-V_eV": {"adiabatic ionisation energy, to OCH3⁺ (rearranged)": 7.17, "adiabatic electron affinity": 1.46}, "notes": ["OCH3⁺ has 1 stretched or broken C–H bond (1.89 Å) and 1 new O–H contact at a bonding distance (0.98 Å).", "In the search's def2-SVP, the lowest form with the neutral's bonds is a triplet 3.5 eV higher, which may not be a minimum."]}], "thresholds": [{"bond dissociation energy at 0 K": "V(OMe)2 → V(OMe) + OCH3", "eV": {"ωB97M-V": 4.72, "PBE0-D3(BJ)": 4.61, "r²SCAN-D4": 4.63, "B2GP-PLYP-D3(BJ)": 4.95, "CCSD(T)": 5.1}, "agreement": "They agree on its sign, and span 0.49 eV (10% of ωB97M-V's).", "of_which_eV": {"zero-point": -0.15, "spin–orbit": 0.0}}, {"dissociative ionisation": "e⁻ + V(OMe)2 → V(OMe)⁺ + OCH3 + 2 e⁻", "eV": {"ωB97M-V": 11.13, "PBE0-D3(BJ)": 11.1, "r²SCAN-D4": 11.13, "B2GP-PLYP-D3(BJ)": 11.29, "CCSD(T)": 11.46}, "agreement": "They agree on its sign, and span 0.36 eV (3% of ωB97M-V's).", "of_which_eV": {"zero-point": -0.15, "spin–orbit": 0.0}, "dissociation_energy_of_V(OMe)2⁺_into_these_in_ωB97M-V_eV": 4.04}, {"dissociative ionisation": "e⁻ + V(OMe)2 → V(OMe) + OCH3⁺ (rearranged) + 2 e⁻", "eV": {"ωB97M-V": 11.9, "PBE0-D3(BJ)": 11.97, "r²SCAN-D4": 12.07, "B2GP-PLYP-D3(BJ)": 12.12, "CCSD(T)": 12.24}, "agreement": "They agree on its sign, and span 0.34 eV (3% of ωB97M-V's).", "of_which_eV": {"zero-point": -0.04, "spin–orbit": 0.0}, "dissociation_energy_of_V(OMe)2⁺_into_these_in_ωB97M-V_eV": 4.81}, {"dissociative attachment": "e⁻ + V(OMe)2 → V(OMe)⁻ + OCH3", "eV": {"ωB97M-V": 3.98, "PBE0-D3(BJ)": 4.07, "r²SCAN-D4": 4.16, "B2GP-PLYP-D3(BJ)": 4.27, "CCSD(T)": 4.27}, "agreement": "They agree on its sign, and span 0.29 eV (7% of ωB97M-V's).", "of_which_eV": {"zero-point": -0.17, "spin–orbit": 0.0}, "dissociation_energy_of_V(OMe)2⁻_into_these_in_ωB97M-V_eV": 4.35}, {"dissociative attachment": "e⁻ + V(OMe)2 → V(OMe) + OCH3⁻", "eV": {"ωB97M-V": 3.26, "PBE0-D3(BJ)": 3.23, "r²SCAN-D4": 3.24, "B2GP-PLYP-D3(BJ)": 3.45, "CCSD(T)": 3.56}, "agreement": "They agree on its sign, and span 0.33 eV (10% of ωB97M-V's).", "of_which_eV": {"zero-point": -0.18, "spin–orbit": 0.0}, "dissociation_energy_of_V(OMe)2⁻_into_these_in_ωB97M-V_eV": 3.63}, {"ion pair": "e⁻ + V(OMe)2 → V(OMe)⁺ + OCH3⁻ + e⁻", "eV": {"ωB97M-V": 9.67, "PBE0-D3(BJ)": 9.73, "r²SCAN-D4": 9.74, "B2GP-PLYP-D3(BJ)": 9.79, "CCSD(T)": 9.92}, "agreement": "They agree on its sign, and span 0.25 eV (3% of ωB97M-V's).", "of_which_eV": {"zero-point": -0.18, "spin–orbit": 0.0}}]}], "notes": ["In ωB97M-V the lowest dissociative ionisation here is e⁻ + V(OMe)2 → V(OMe)⁺ + OCH3 + 2 e⁻, at 11.13 eV. It's the lowest in the other methods too.", "In ωB97M-V the lowest dissociative attachment here is e⁻ + V(OMe)2 → V(OMe) + OCH3⁻, at 3.26 eV. It's the lowest in the other methods too."]}, "structures": [{"species": "V(OMe)2", "spin": "quartet", "⟨S²⟩_in_ωB97M-V": 3.76, "spins_relaxed": ["doublet", "quartet"], "starts_relaxed": {"by the learned potential": 38, "by DFT": 2}, "in_ωB97X-D3(BJ)": {"parts": [{"part": "V", "count": 1, "Hirshfeld_charge_e": 0.43, "Hirshfeld_spin": 2.99}, {"part": "OMe", "count": 2, "distances_Å": {"V–O": 1.781}, "Hirshfeld_charge_e": -0.22, "Hirshfeld_spin": 0.0}], "angles_degrees": {"O–V–O": [179]}, "zero_point_energy_eV": 2.267, "atoms_Å": "V 0.000 0.000 0.000; C 2.504 -0.803 -1.778; O 1.406 -0.449 -0.996; H 2.271 -0.690 -2.843; H 3.365 -0.167 -1.544; H 2.786 -1.847 -1.597; C -2.528 0.752 1.767; O -1.414 0.432 0.992; H -2.376 1.706 2.285; H -2.709 -0.024 2.519; H -3.422 0.840 1.139"}}, {"species": "V(OMe)2⁺", "spin": "triplet", "⟨S²⟩_in_ωB97M-V": 2.02, "spins_relaxed": ["singlet", "triplet", "quintet"], "electronic_energies_of_other_low_spins_over_this_one_eV": {"singlet": {"ωB97M-V": 0.43, "PBE0-D3(BJ)": 0.34, "r²SCAN-D4": 0.15, "B2GP-PLYP-D3(BJ)": 0.37, "note": "This is a mixture of spins (⟨S²⟩ is 1.00 in ωB97M-V), so the pure singlet's gap may differ much. It's probably about twice as large."}}, "starts_relaxed": {"by the learned potential": 28, "by DFT": 4}, "in_ωB97X-D3(BJ)": {"parts": [{"part": "V", "count": 1, "Hirshfeld_charge_e": 0.98, "Hirshfeld_spin": 2.11}, {"part": "OMe", "count": 2, "distances_Å": {"V–O": 1.712}, "Hirshfeld_charge_e": 0.01, "Hirshfeld_spin": -0.05}], "angles_degrees": {"O–V–O": [177]}, "zero_point_energy_eV": 2.296, "atoms_Å": "V 0.000 0.000 0.000; C 2.476 -1.121 -1.568; O 1.354 -0.592 -0.864; H 3.370 -0.972 -0.962; H 2.310 -2.184 -1.741; H 2.572 -0.594 -2.518; C -2.514 0.891 1.653; O -1.368 0.506 0.897; H -2.256 1.762 2.256; H -2.805 0.060 2.296; H -3.321 1.135 0.962"}}, {"species": "V(OMe)2⁻", "spin": "triplet", "⟨S²⟩_in_ωB97M-V": 2.14, "spins_relaxed": ["singlet", "triplet", "quintet"], "electronic_energies_of_other_low_spins_over_this_one_eV": {"singlet": {"ωB97M-V": 0.46, "PBE0-D3(BJ)": 0.4, "r²SCAN-D4": 0.22, "B2GP-PLYP-D3(BJ)": 0.2, "note": "This is a mixture of spins (⟨S²⟩ is 1.00 in ωB97M-V), so the pure singlet's gap may differ much. It's probably about twice as large."}, "quintet": {"ωB97M-V": 0.53, "PBE0-D3(BJ)": 0.26, "r²SCAN-D4": 0.22, "B2GP-PLYP-D3(BJ)": 0.38}}, "starts_relaxed": {"by the learned potential": 44, "by DFT": 5}, "in_ωB97X-D3(BJ)": {"parts": [{"part": "V", "count": 1, "Hirshfeld_charge_e": -0.22, "Hirshfeld_spin": 2.11}, {"part": "OMe", "count": 2, "distances_Å": {"V–O": 1.804}, "Hirshfeld_charge_e": -0.39, "Hirshfeld_spin": -0.06}], "angles_degrees": {"O–V–O": [180]}, "zero_point_energy_eV": 2.226, "atoms_Å": "V 0.000 0.000 0.000; C 2.519 -0.789 -1.773; O 1.429 -0.453 -1.005; H 2.299 -0.694 -2.848; H 3.381 -0.139 -1.554; H 2.835 -1.829 -1.591; C -2.526 0.775 1.769; O -1.431 0.450 1.004; H -2.405 1.760 2.248; H -2.691 0.036 2.570; H -3.445 0.815 1.162"}}], "notes_on_the_results": {"doubts": ["ωB97M-V is 0.38 eV from CCSD(T) for V(OMe)2 → V(OMe) + OCH3, so the main value is unsure.", "In the reference determinant of CCSD(T), V(OMe)2⁻ is a mixture of spins (⟨S²⟩ is 2.50, against 2.00 for a pure triplet), which makes CCSD(T) and B2GP-PLYP-D3(BJ) less sure.", "In the reference determinant of CCSD(T), V(OMe)2⁻ at the neutral's structure is a mixture of spins (⟨S²⟩ is 2.52, against 2.00 for a pure triplet), which makes CCSD(T) and B2GP-PLYP-D3(BJ) less sure."]}, "run_times": ["search over shapes, conformers and spins, with the learned potential OrbMol-v2, 2 runs (6 to 11 atoms): 25 to 29 s each on 4 vCPUs (AMD EPYC).", "ωB97X-D3(BJ) relaxations of a neutral species, with its vibrations, and its single points in four functionals and with spin–orbit coupling, and its ions at that structure, its Hartree–Fock orbitals and its dipole in small fields, in PySCF, 3 runs (5 to 11 atoms): 64 to 1,051 s each on 4 vCPUs (AMD EPYC).", "CCSD(T) in a quadruple-zeta basis, in PySCF, 6 runs (11 atoms): 980 to 2,489 s each on 16 vCPUs (AMD EPYC, Intel Xeon).", "search over the ions' shapes, conformers and spins, with the learned potential OrbMol-v2, 3 runs (5 to 11 atoms): 29 to 58 s each on 4 vCPUs (AMD EPYC).", "ωB97X-D3(BJ) relaxations of a cation, with its vibrations, and its single points in four functionals and with spin–orbit coupling, in PySCF, 3 runs (5 to 11 atoms): 71 to 1,286 s each on 4 vCPUs (AMD EPYC).", "ωB97X-D3(BJ) relaxations of an anion, with its vibrations, and its single points in four functionals and with spin–orbit coupling, in PySCF, 3 runs (5 to 11 atoms): 70 to 2,514 s each on 4 vCPUs (AMD EPYC).", "CCSD(T) in a quadruple-zeta basis, in PySCF, 3 runs (6 atoms): 273 to 1,058 s each on 8 vCPUs (AMD EPYC).", "CCSD(T) in a quadruple-zeta basis, in PySCF, 3 runs (5 atoms): 11 to 30 s each on 4 vCPUs (AMD EPYC)."]}